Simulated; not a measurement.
{"material": "anatase TiO₂ with 6 Hf for Ti in 8 formula units, with its cations in a quasi-random order, stress-free", "wanted": "its permittivity, soft modes and gap, as a capacitor's dielectric", "series": ["anatase TiO₂ with 6 M for Ti in 8 formula units, with its cations in a quasi-random order, stress-free: M changes", "anatase TiO₂ with n times 1 Hf for Ti, with its cations in a quasi-random order, stress-free: the share changes"], "method": "Plane-wave PAW DFT in VASP 6.6.1 (a patched build, r10), at 0 K and without spin, in a neutral periodic cell, Ti₂Hf₆O₁₆. It has a cutoff of 600 eV, mostly the GW potentials, a correction for Pulay stress, and 8 k-points, moved a quarter of a step off Γ. Its cations' order is the one in that cell whose pair correlations are nearest to a random alloy's. The learned potential PET-MAD searched for distortions from 34 shaken starts, and PBEsol relaxed its lowest minimum. Each functional relaxed the atoms and the lattice itself, and went on downhill wherever a vibration at Γ was unstable, alone or with a strain, whose stiffness was taken from the learned potential. So only distortions with this cell's period were tried. Force constants are by central differences: along all 69 directions in PBEsol, and along the soft and polar ones (14 in r²SCAN+rVV10 and 17 in the LDA) in the others, with PBEsol's between the rest. Optical permittivities and Born charges are by perturbation theory, which VASP doesn't have for meta-GGAs. So each permittivity that is labelled r²SCAN+rVV10 has that functional's structure and forces, but PBEsol's optical part and Born charges on that structure. For fields of 1 MV/cm, the atoms are relaxed at fixed strain under the field's forces on their zero-field Born charges, with the symmetry that the field leaves. Gaps are on a finer mesh through Γ. A hybrid's is for the r²SCAN+rVV10 structure, as PBEsol's gap there plus the hybrid's change from it on a coarse mesh. The dielectric-dependent hybrid is PBE0 with its share of exact exchange set to 1 over PBEsol's mean optical permittivity there.", "definitions": "Permittivities are relative and at fixed strain, for one domain with classical ions at 0 K, and have no part from moving walls, hopping defects or carriers. a, b and c are the conventional axes of the ideal anatase structure, as this cell deforms them. Where it shears them, values along a, b and c are along the three perpendicular directions that lie nearest to them. A mean is a third of the trace. A numerical range is for every force constant being 0.1 eV/Å² stiffer or softer, and a permittivity is given as over a value where a direction that carries a dipole is too flat to resolve. The permittivity between two fields is the change in electric displacement over the change in field, each applied to the relaxed cell. An axis's soft mode is the lowest transverse vibration that gives at least a tenth of the ions' permittivity along it, or else the one that gives most. Where several give about a tenth, a slight change in the forces can change which that is. A negative frequency is an imaginary one. A polar distortion is one that allows a polarisation which the ions on their ideal sites wouldn't, and may be only a dopant's off-centring. Shifts are from the nearest ideal sites, less the anions' mean shift. Their polarisation has no part from the electrons, and includes that of the atoms that move around a dopant or vacancy, which isn't ferroelectricity. Space groups hold within 0.012 Å, and coordinations are Hoppe's effective ones. A cell's framework is the bonds of the cations on Ti's sites, up to 1.3 times each one's mean length. The cell counts as its phase while it keeps most of the ideal framework's bonds, gains few others, and keeps roughly its shape, so it may be tilted, distorted, or rebuilt around a dopant.", "known_errors": ["Against measurements, where the first method is judged by marks that were set beforehand. In these checks alone, a cell with any polar distortion counts as having a 1/ε of 0, since none of the measured crystals is ferroelectric.", "1/ε of rutile, anatase, SnO₂ and GeO₂ at room temperature, in r²SCAN+rVV10, PBEsol and the LDA: 7 values are off by a mean 27%, 31% and 21%, or with signs −23%, −31% and −19% (mark 20%). That misses.", "1/ε of rutile, titanates and BaZrO₃ under 50 K, in r²SCAN+rVV10, PBEsol and the LDA: 6 values are off by a mean 32%, 49% and 31%, or with signs −27%, −49% and −2.7% (mark 20%). That misses.", "1/ε between undoped oxides or their axes, in r²SCAN+rVV10, PBEsol and the LDA: 20 changes are off by 23%, 24% and 26% of their mean size (mark 50%); the sign is right in 20, 20 and 20 of 20 (mark 80%). That passes. Scored again afterwards, with each polar cell's own permittivity: 20 changes are off by 24%, 26% and 26% of their mean size; the sign is right in 20, 19 and 20 of 20.", "1/ε with doping or alloying, in rutile, perovskites and MgO, where Al in rutile has only a sign, in r²SCAN+rVV10, PBEsol and the LDA: 7 changes are off by 132%, 122% and 136% of their mean size (mark 50%); the sign is right in 8, 5 and 7 of 10 (mark 80%). That misses. Scored again afterwards, with each polar cell's own permittivity: 7 changes are off by 62%, 72% and 63% of their mean size; the sign is right in 8, 6 and 7 of 10.", "SrTiO₃'s permittivity between ±1 MV/cm at room temperature, from a fit that is probably extrapolated, and which of two directions in rutile a field lowers more, in r²SCAN+rVV10, PBEsol and the LDA: 1 value is off by 39%, 54% and 17%, or with signs 39%, 54% and 17% (mark 30%); the sign is right in 1, 1 and 1 of 1 (mark 100%). That misses.", "Undoped oxides' soft modes at room temperature, in r²SCAN+rVV10, PBEsol and the LDA: 11 values are off by a mean 17%, 27% and 15%, or with signs −14%, −27% and −9% (mark 15%). That misses.", "Undoped oxides' lattice constants at room temperature, in r²SCAN+rVV10, PBEsol and the LDA: 12 values are off by a mean 0.2%, 0.3% and 1.2%, or with signs −0.2%, −0.3% and −1.2% (mark 0.5%). That passes.", "Undoped oxides' optical permittivity, which for the first method is PBEsol's on its structure, in r²SCAN+rVV10, PBEsol and the LDA: 7 values are off by a mean 15%, 16% and 15%, or with signs 15%, 16% and 15% (mark 10%). That misses.", "Undoped oxides' gaps, mostly optical ones, in HSE06, the dielectric-dependent hybrid, r²SCAN+rVV10, PBEsol and the LDA: 18 values are off by a mean 8%, 6%, 29%, 42% and 40%, or with signs −2.6%, 3.0%, −29%, −42% and −40% (mark 10%); 11 changes are off by 38%, 20%, 38%, 48% and 43% of their mean size (mark 50%); the sign is right in 10, 11, 10, 9 and 10 of 11 (mark 80%). That passes.", "A ferroelectric cell's permittivity is that of one frozen domain. So a dopant or strain that makes it more polar can lower it here, and yet raise it at room temperature, by bringing the Curie point nearer. No such permittivity has a check against measurements.", "A finer k-mesh moved a soft mode's force constant by up to 0.1 eV/Å² in rutile, anatase and SrTiO₃, which is about 3% of a permittivity of 100, and 30% of one of 1,000. Equivalent axes can differ by as much. Four cases were repeated whole on finer meshes, which moved their gaps by under 1%.", "In the first 63 repeats in Quantum ESPRESSO, with other potentials, PBEsol's 1/ε differed by a median 3%. Soft crystals differed more: KTaO₃'s permittivity was about 330 here and 2,500 there, and BaO's 109 and 75.", "A doped cell is one arrangement, and not an average over them. So the arrangement, and the cell's shape, can decide the sign of a change, and of a trend with the share.", "The learned potential slightly favours polar forms. Of the first 135 cells that were searched again from another seed, two ended lower, by 1 and 4 meV per formula unit. "], "static_permittivity_along_a_b_c": {"r²SCAN+rVV10": [21.3, 20.5, 14.4], "PBEsol": [22.7, 21.6, 14.9], "LDA": [20.7, 19.9, 14.2]}, "mean_static_permittivity": {"r²SCAN+rVV10": 18.7, "PBEsol": 19.8, "LDA": 18.3}, "optical_permittivity_along_a_b_c": {"PBEsol on the r²SCAN+rVV10 structure": [4.79, 4.75, 4.51], "PBEsol": [4.78, 4.74, 4.51], "LDA": [4.82, 4.78, 4.53]}, "along a (the most polarisable axis in PBEsol)": {"static_permittivity's_numerical_range": {"r²SCAN+rVV10": [21.2, 21.5], "PBEsol": [22.5, 22.9], "LDA": [20.5, 20.8]}, "permittivity_between_fields_of_±1_MV_per_cm": {"r²SCAN+rVV10": 21.3, "PBEsol": 22.7, "LDA": 20.7}, "polarisation_gained_in_each_field_uC_per_cm2": {"r²SCAN+rVV10": [1.8, 1.8], "PBEsol": [1.92, 1.92], "LDA": [1.74, 1.74]}, "energy_stored_in_each_field_J_per_cm3": {"r²SCAN+rVV10": [0.9, 0.9], "PBEsol": [0.96, 0.96], "LDA": [0.87, 0.87]}}, "soft_mode_along_a_b_c_per_cm": {"r²SCAN+rVV10": [125, 247, 315], "PBEsol": [121, 239, 306], "LDA": [254, 243, 318]}, "its_share_of_the_ions'_permittivity": {"r²SCAN+rVV10": [0.12, 0.19, 0.29], "PBEsol": [0.11, 0.26, 0.27], "LDA": [0.31, 0.28, 0.15]}, "the_cell's_lowest_and_highest_optical_vibration_per_cm": {"PBEsol": [36, 833]}, "gap_eV": {"r²SCAN+rVV10": 3.32, "PBEsol": 2.9, "LDA": 2.9, "HSE06": 4.53, "dielectric-dependent hybrid": 4.92}, "dielectric-dependent_hybrid's_share_of_exact_exchange": 0.213, "space_group": {"r²SCAN+rVV10": "C2/m", "PBEsol": "C2/m", "LDA": "C2/m"}, "a_b_c_A": {"r²SCAN+rVV10": [3.932, 3.934, 10.282], "PBEsol": [3.929, 3.931, 10.318], "LDA": [3.901, 3.902, 10.25]}, "angles_deg": {"r²SCAN+rVV10": [89.8, 90.0, 90.0], "PBEsol": [89.8, 90.0, 90.0], "LDA": [89.8, 90.0, 90.0]}, "volume_per_formula_unit_A3": {"r²SCAN+rVV10": 39.76, "PBEsol": 39.83, "LDA": 39.0}, "mean_polar_shift_of_Ti_along_a_b_c_A": {"r²SCAN+rVV10": [0.0, 0.0, 0.0], "PBEsol": [0.0, 0.0, 0.0], "LDA": [0.0, 0.0, 0.0]}, "what_explains_them_in_r²SCAN+rVV10": {"by_element": {"Ti": {"mean_bond_A": 1.973, "shortest_bond_A": 1.937, "coordination": 5.9, "largest_shift_A": 0.05, "mean_PBEsol_born_charge_along_a_b_c_e": [5.84, 5.73, 4.95]}, "Hf": {"mean_bond_A": 2.067, "shortest_bond_A": 2.025, "coordination": 5.9, "largest_shift_A": 0.06, "mean_PBEsol_born_charge_along_a_b_c_e": [5.47, 5.47, 5.13]}, "O": {"largest_shift_A": 0.17, "mean_PBEsol_born_charge_along_a_b_c_e": [-2.78, -2.77, -2.54]}}, "framework's_bonds": {"ideal": 48, "lost": 0, "new": 0}, "valence_edge": {"over_the_mean_potential_at_the_oxygen_cores_eV": 121.94, "elements'_shares": {"O": 0.97}}, "conduction_edge": {"over_the_mean_potential_at_the_oxygen_cores_eV": 125.26, "elements'_shares": {"Ti": 0.81, "Hf": 0.15}}}, "changes": {"from": "anatase TiO₂, stress-free", "1000 over the mean static permittivity": {"r²SCAN+rVV10": 32.4, "PBEsol": 31.3, "LDA": 32.4, "methods_agree_on_the_sign": "yes"}, "the permittivity between fields of ±1 MV/cm along the most polarisable axis": {"r²SCAN+rVV10": -36.0, "PBEsol": -39.9, "LDA": -32.4, "methods_agree_on_the_sign": "yes"}, "the gap, in eV": {"r²SCAN+rVV10": 0.77, "PBEsol": 0.76, "LDA": 0.79, "HSE06": 0.84, "dielectric-dependent hybrid": 1.42, "methods_agree_on_the_sign": "yes"}}, "wholly_in_r²SCAN+rVV10": {"method": "The same structure and force constants, with r²SCAN+rVV10's own optical permittivity and Born charges, from finite fields on a k-mesh of their own. In tests in PBEsol, such meshes made the optical permittivity 2 to 3% too low.", "static_permittivity_along_a_b_c": [20.4, 19.7, 14.0], "optical_permittivity_along_a_b_c": [4.38, 4.35, 4.18]}, "r²SCAN+rVV10_structure": {"cell_A": [[3.932, 3.934, 0.006], [3.932, -3.934, -0.007], [-0.001, -0.015, -10.282]], "fractional_positions": {"Ti": "0.9975 0.5025 0.4950; 0.7525 0.7475 0.2550", "Hf": "0.5030 0.9970 0.4945; 0.2470 0.2530 0.2555; 0.9984 0.9973 0.0050; 0.2473 0.7484 0.7450; 0.7516 0.2527 0.7450; 0.5027 0.5016 0.0050", "O": "0.9922 0.5078 0.2988; 0.9965 0.5035 0.6916; 0.9995 0.0001 0.7970; 0.5072 0.9928 0.2924; 0.2486 0.2514 0.0526; 0.2428 0.2572 0.4576; 0.5014 0.9986 0.6974; 0.9922 0.9928 0.2129; 0.2428 0.7422 0.5371; 0.2501 0.7495 0.9530; 0.4999 0.5005 0.7970; 0.7578 0.2572 0.5371; 0.7535 0.7465 0.0584; 0.7578 0.7422 0.4512; 0.7505 0.2499 0.9530; 0.5072 0.5078 0.2129"}}, "run_times": ["a search with the learned potential PET-MAD (24 atoms): 51 s on 16 vCPUs (Intel Xeon).", "PBEsol relaxation in VASP, 2 runs (24 atoms): 196 to 208 s each on 16 vCPUs (AMD EPYC).", "PBEsol forces on displaced atoms in VASP, 2 runs (24 atoms): 1,099 to 1,757 s each on 16 vCPUs (AMD EPYC).", "r²SCAN+rVV10 relaxation in VASP (24 atoms): 942 s on 16 vCPUs (AMD EPYC).", "PBEsol permittivity and Born charges by perturbation theory in VASP, 2 runs (24 atoms): 508 to 523 s each on 16 vCPUs (AMD EPYC).", "r²SCAN+rVV10 forces on displaced atoms in VASP, 2 runs (24 atoms): 1,049 to 1,189 s each on 16 vCPUs (AMD EPYC).", "r²SCAN+rVV10 relaxation under constant forces in VASP (24 atoms): 674 s on 16 vCPUs (AMD EPYC).", "r²SCAN+rVV10 levels on a fine mesh in VASP (24 atoms): 378 s on 16 vCPUs (Intel Xeon).", "PBEsol relaxation under constant forces in VASP (24 atoms): 138 s on 16 vCPUs (AMD EPYC).", "PBEsol levels on a fine mesh in VASP, 2 runs (24 atoms): 344 to 592 s each on 16 vCPUs (AMD EPYC).", "LDA relaxation in VASP (24 atoms): 390 s on 16 vCPUs (AMD EPYC).", "LDA forces on displaced atoms in VASP, 3 runs (24 atoms): 132 to 568 s each on 16 vCPUs (AMD EPYC).", "LDA permittivity and Born charges by perturbation theory in VASP (24 atoms): 565 s on 16 vCPUs (AMD EPYC).", "LDA relaxation under constant forces in VASP (24 atoms): 106 s on 16 vCPUs (AMD EPYC).", "LDA levels on a fine mesh in VASP (24 atoms): 364 s on 16 vCPUs (AMD EPYC).", "HSE06 single point in VASP (24 atoms): 858 s on 32 vCPUs (AMD EPYC).", "dielectric-dependent hybrid single point in VASP (24 atoms): 854 s on 32 vCPUs (AMD EPYC).", "r²SCAN+rVV10 permittivity and Born charges in finite fields in VASP (24 atoms): 2,379 s on 32 vCPUs (AMD EPYC)."]}